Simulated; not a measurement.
{"formula": "Sc2NiPt", "space_group": "Amm2", "property": "orbital make-up of the electronic states", "method": {"name": "r²SCAN, with Löwdin's projections of the states", "program": "our DFT code", "known_error": "In our tests on 61 crystals, our DFT code and VASP agreed within 0.05 eV on a centre and 1 point on a share nine times in ten, but another choice of orbitals often changes a share by 10 to 60% of itself, and typically moves a centre by 0.1 eV, or by 0.3 for an early metal's d and 0.7 for a metal's p."}, "notes": ["Our DFT code projects the states on free atoms' orbitals, made orthogonal by Löwdin's method, and our own script averages over energy, so counts and shares are approximate.", "A shell's centre is the mean energy of the middle 80% of its filled states, over all its element's atoms, and its marks are the means around their 10% and 90% points. Its count includes its share of the bonds, so a formally empty shell has one too.", "Energies are from the Fermi level, and states are counted down to −12 eV, or −17 for Sc 3d. A shell may have gaps between its marks, so its centre is a mean and needn't be a level. Weight in a distant band can pull a mark far out, and the centre too.", "Densities of states are of both spins, and are converged to about 5%, except beside narrow peaks and in dips. Those at the Fermi level are averaged over about 0.1 eV, so beside a steep edge they take in its tail.", "The rest of the states lies in shells that aren't named, such as most elements' outer s, or in no orbital, as between the atoms. Most metals' empty p shells aren't projected on, so their neighbours' counts and shares take in part of that weight.", "The d shell of Sc is wide enough to take in part of the neighbours' states, so its weight in the filled states and at the Fermi level can be too high.", "These states are calculated without spin–orbit coupling, which would split Pt 5d."], "caution": "The crystal's structure or ground state is in some doubt; see the notes after the results.", "values": {"filled_shells": {"Sc 3d": {"electrons_per_atom": 1.8, "centre_eV": -2.23, "lower_mark_eV": -4.6, "upper_mark_eV": -0.2}, "Ni 3d": {"electrons_per_atom": 8.9, "centre_eV": -1.69, "lower_mark_eV": -2.9, "upper_mark_eV": -1.1}, "Pt 5d": {"electrons_per_atom": 9.0, "centre_eV": -3.94, "lower_mark_eV": -4.7, "upper_mark_eV": -2.1}}, "states_at_the_fermi_level_per_eV_per_atom": 0.74, "mean_states_per_eV_per_atom_in_ranges_from_the_fermi_level": {"−1.5 to 0 eV": 0.96, "−0.3 to 0 eV": 0.78, "0 to 0.3 eV": 0.65, "0 to 1.5 eV": 0.78}, "shares_at_the_fermi_level_percent": {"Sc 3d": 56, "Ni 3d": 11, "Pt 5d": 5, "the rest": 28}, "states_at_the_fermi_level_per_eV_per_atom_of_its_element": {"Sc 3d": 0.83, "Ni 3d": 0.33, "Pt 5d": 0.14}}, "structure": {"cell": {"a": 4.234, "b": 3.448, "c": 9.658}, "sites": [["Sc", "2a", 0, 0, 0], ["Sc", "2b", 0.5, 0, 0.2824], ["Ni", "2a", 0, 0, 0.7245], ["Pt", "2b", 0.5, 0, 0.5621]], "relaxed_in": "r²SCAN", "starting_structure": "a calculated one from the Alexandria database"}, "ground_state": {"method": "r²SCAN", "program": "our DFT code", "energy_above_hull_meV_per_atom": 41, "magnetic_order": "none"}, "notes_on_the_results": {"notes": ["Within 1.5 eV of the Fermi level the density of states, per eV and atom and averaged over about 0.1 eV, is highest (3.54) at the lower end of that range. Within 1.5 eV of the Fermi level it is lowest (0.29) at −0.90 eV.", "The remaining notes are on the crystal's structure and ground state.", "Another structure of this formula, one from the Materials Project in space group Fm-3m, lies 40 meV per atom below the crystal."]}, "run_times": {"this_property": ["Our DFT code, r²SCAN single point with density of states (4 atoms, 1,089 k-points, 6,400-point k-mesh for the density of states): 28 s on 16 vCPUs (Intel Xeon)."]}}